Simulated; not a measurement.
{"formula": "Y2TeS", "space_group": "R3m", "property": "optical response and colour of a metal", "method": {"name": "r²SCAN+rVV10", "program": "dft", "known_error": "In our tests on 21 metals, its reflectance near 633 nm missed the measured one by 4 percentage points in the median, but by 19 to 28 in copper, TiN and AuAl₂, and in an earlier test by 38 in VN."}, "notes": ["The spectrum is that of independent particles, without local fields or spin–orbit coupling. The free electrons' damping isn't calculated, but taken as 0.1 eV. The transitions between bands are smeared by 0.1 eV, and their lifetimes, which would smooth peaks and dips, are left out.", "A reflectance is a flat surface's at normal incidence, and the colour is that of its mirror reflection in daylight. They and ε are means over polarisations. The film is free-standing and has that mean ε, and the sunlight is AM1.5G. The sphere is far smaller than the wavelength, and a value for a range is a mean over photon energy. The dip is the lowest clear local minimum from 390 to 750 nm, and its place is only rough."], "caution": "Some of these results are doubtful; see the notes after them.", "structure": {"cell": {"a": 4.012, "c": 21.282}, "sites": [["Y", "3a", 0, 0, 0], ["Y", "3a", 0, 0, 0.1949], ["Te", "3a", 0, 0, 0.43], ["S", "3a", 0, 0, 0.6003]], "relaxed_in": "r²SCAN+rVV10", "starting_structure": "a calculated one from the Alexandria database"}, "values": {"unscreened_plasma_energy_of_free_electrons_eV": null, "polarisation_of_plasmon_and_onset": "none, as they are those of the mean ε", "lowest_plasmon_eV": null, "interband_onset_eV": null, "reflectance_percent": {"450 nm": 22, "550 nm": 44, "633 nm": 51, "650 nm": 50}, "permittivity_at_633_nm": {"ε1": -1.1, "ε2": 14}, "dip_in_reflectance": {"wavelength_nm": 440, "reflectance_percent": 21}, "interband_ε2": {"0.5 eV": 43, "0.75 eV": 48, "1 eV": 30, "1.25 eV": 20, "1.5 eV": 15, "2 eV": 13, "3 eV": 4.8, "5 eV": 6.8}, "plasmonic_quality_−ε1/ε2_at_633_nm": 0.08, "colour_CIELAB": {"L*": 71, "a*": 5, "b*": 27, "C*": 28}, "sunlight_absorbed_by_an_opaque_piece_percent": 53, "daylight_through_a_10_nm_film_percent": 48, "width_of_hyperbolic_range_eV": 0.0, "absorption_of_a_small_sphere_in_water_um2_per_um3": {"400 to 700 nm": 23, "700 to 1350 nm": 7.4}, "mean_interband_ε2_from_800_to_2500_nm": 31}, "ground_state": {"method": "r²SCAN+rVV10", "program": "dft", "energy_above_hull_meV_per_atom": 15, "magnetic_order": "none"}, "notes_on_the_results": {"notes": ["In this method it is a semimetal, whose few free carriers depend on how the Fermi level is smeared. Their plasma energy comes out about 1.0 eV (1.1 across c and 0.6 along c), which is too rough to count as a value, and the plasmon gets none either.", "Up to 8 eV, the mean ε₂ of the transitions between bands has local peaks of 49 at 0.7 eV, 8.4 at 3.8 eV and 7.7 at 6.1 eV. It is already over 1 at 0.3 eV, the lowest energy that is looked at, so no onset is given.", "At 633 nm, by axis, ε is −3.0 + 9.9i across c and 2.8 + 22i along c. Depending on the polarisation, it reflects 49% across c and 53% along c, a contrast of 4 points.", "Between 0.5 and 5 eV, a small sphere of it in water absorbs with its most prominent peak at 2.28 eV, where its cross-section for each volume is 35 μm² per μm³ and ε is −1.0 + 4.7i for the polarisation that absorbs most. By 5 eV that cross-section has risen further, to 43. The sphere's plasmon needs ε₁ near −3.5 and a small ε₂.", "From 0.85 eV to 2.01 eV, ε₁ is negative for one polarisation and positive for another, and that is the widest of several such stretches. But to count as hyperbolic it has to be larger in size than ε₂ in both, and no such range is 0.05 eV wide. Within that stretch it comes nearest at 1.08 eV, where ε is −8.7 + 27i across c and 12 + 21i along c.", "The remaining notes are on the crystal's structure and ground state.", "The crystal lies 15 meV per atom above another structure of this formula, one built by analogy with a form of Y₂CTe, in space group P6_3/mmc."]}, "run_times": {"this_property": ["r²SCAN+rVV10 single point with independent-particle optics (4 atoms, 722 k-points, 39 empty bands, k·p interpolation between the k-points): 24 min on 4 vCPUs (AMD EPYC)."]}}